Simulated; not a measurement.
{"formula": "Hg(PF6)Br", "space_group": "P1", "property": "Bader charges", "method": {"name": "r²SCAN+rVV10, with Bader's analysis of the density", "program": "our DFT code", "known_error": "In our tests on over 100 crystals, our DFT code's and VASP's mean charges of an element differed by 0.01 e in the median, and by about 0.3 e at most, in perchlorates, where our DFT code's match a calculation with all the electrons."}, "notes": ["A Bader charge is not an oxidation state: in a salt it's usually smaller, and in an alloy it also counts how the atoms share the space.", "Our own script averages the atoms' charges, and gives any maximum of the density on a bond between two like atoms of a non-metal or metalloid to those atoms.", "The values leave out spin–orbit coupling.", "The remaining notes are on the crystal's structure and ground state.", "The gap of a halide in r²SCAN+rVV10 is typically 25 to 35% too narrow, by our tests."], "caution": "The crystal's structure or ground state is in some doubt; see the notes after the results.", "structure": {"cell": {"a": 4.604, "b": 5.21, "c": 5.836, "alpha": 93.14, "beta": 89.82, "gamma": 99.32}, "sites": [["Hg", "1a", 0, 0, 0], ["P", "1a", 0.9929, 0.4384, 0.6171], ["Br", "1a", 0.4855, 0.9139, 0.1646], ["F", "1a", 0.1324, 0.3696, 0.374], ["F", "1a", 0.1854, 0.7267, 0.631], ["F", "1a", 0.2594, 0.3297, 0.7489], ["F", "1a", 0.7307, 0.541, 0.4962], ["F", "1a", 0.8056, 0.1446, 0.6205], ["F", "1a", 0.8579, 0.4998, 0.872]], "relaxed_in": "r²SCAN+rVV10", "starting_structure": "a calculated one from the Alexandria database"}, "values": {"mean_charges_e": {"Hg": 1.02, "P": 3.99, "Br": -0.14, "F": -0.81}, "mean_basin_volumes_Å3": {"Hg": 21.3, "P": 2.2, "Br": 31.8, "F": 13.7}}, "ground_state": {"method": "r²SCAN+rVV10", "program": "our DFT code", "energy_above_hull_meV_per_atom": 0, "magnetic_order": "none"}, "notes_on_the_results": {"notes": ["The remaining notes are on the crystal's structure and ground state.", "The crystal's strongest bonds, judged by their lengths, formed layers before its relaxation, and now form a three-dimensional network."]}, "run_times": {"this_property": ["Our DFT code, r²SCAN+rVV10 single point with Bader charges (9 atoms, 280 k-points): 17 s on 16 vCPUs (Intel Xeon)."]}}